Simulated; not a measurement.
{"film": "amorphous Ga–Zn oxide (Ga:Zn = 1:5)", "defect": "one H in an oxygen vacancy", "method": "Plane-wave PAW DFT in VASP 6.6.1, with the potentials In_d, Ga_d_GW, Zn, O and H, at 450 eV, in a periodic amorphous cell of about 72 metal atoms, made self-consistent at the one k-point (¼, ¼, ¼). Each run begins with a rough one in PBEsol, which in a charged cell gives a BRMIX warning, as it starts from neutral atoms. Every run is a single point at a structure that r²SCAN relaxed in our DFT code, in a cell that a learned potential had quenched. A defect's structure is a minimum from a search about one site. It needn't be the lowest there, nor its charge the stable one. The cell has one defect for about 100 O, and a uniform background cancels any charge. Its O are matched to the perfect film's by the least movement, which also names any vacant site, and a distance from the defect is from the nearest of that site and its H. r²SCAN and LAK are meta-GGAs, and HSE06 is a screened hybrid. A shift is a core electron's binding energy, as XPS sees it, less its element's mean in the perfect cell. An initial-state shift has no hole, and is that of the depth of r²SCAN's 1s level, for the metals too. A shift with the hole comes from the cost in total energy of taking an electron from one atom's O 1s, In 3d, Ga 2p or Zn 2p shell and out of the cell, while the valence electrons relax, without spin, and the atoms and the other core electrons are held. That cost less the 1s level's depth is set against its mean over eight O, or two atoms of that metal, drawn at random from the perfect cell, and the difference is added to the initial-state shift. A defect's cell is aligned with the perfect one on the levels of the half of the atoms that lie furthest from the defect. The atoms described are any hydroxyl's O, the nearest metal to any H on metal and, where electrons are trapped, the nearby metal or pair of metals whose spheres gain most s electrons in r²SCAN. Beside an H, those must also match the metals that hold the electrons in our DFT code. If that leaves no O or no metal, the most changed one is added, which is that within 4 Å whose 1s level the defect moves most, up or down. In, Ga and Zn count as bonded to O within 2.65, 2.35 and 2.5 Å, and to H within 2.45, 2.2 and 2.25, and H to O within 1.3.", "film's_making": "The film is modelled by 7 cubic, periodic and stoichiometric cells of 150 atoms, with no surface and no hydrogen of their own. A learned potential cooled each from a melt, at 30 K/ps from 1,900 to 700 K, at no pressure. Most compositions were cooled more slowly, but those like this one then tend to crystallise. 1 more of this film's cells was dropped for beginning to crystallise. r²SCAN relaxed the cells to zero pressure, though a cube keeps a shear stress of about 1 GPa, and aged them: it put a vacancy (neutral, and +2) or a proton at each O, or a hydride beside each metal atom, relaxed, undid that and relaxed again, and kept any form that was over 0.04 eV lower with no O–O or metal–metal bond. A wider search can still find lower ones. A sputtered or ALD film isn't made so, and its structure may differ.", "known_errors": "An initial-state shift can have the wrong sign beside a defect: in our first 450 or so defects, r²SCAN's hole added 0.4 to 1.0 eV at a hydroxyl, and took 0.3 to 1.0 eV from a metal with trapped electrons, 0.2 ± 0.1 from a hydride's metal and 0.1 ± 0.2 from an O beside a vacancy. Beside a charged defect that was alone, with no free carriers, the shifts would be roughly 0.2 eV higher for each positive charge and lower for each negative one, which can be 100% of them, and that isn't added. The few drawn atoms leave the zero of the shifts with a hole unsure by about 0.04 eV, or 8% of a shift of 0.5 eV. In five defects' cells, a cutoff of 600 eV or four k-points moved r²SCAN's shifts by at most 0.01 eV, or 2% of their mean size. Between gases, such shifts were within about 5% of those of PySCF with all electrons, though each metal had only two or three gases. No larger cell was tried, and no second code has repeated a film.", "lab_check": "Against hydroxyls' measured O 1s shifts in eight crystalline hydroxides and oxyhydroxides, r²SCAN's were 14% (0.16 eV) off on average, mostly too small, which passes our bar of 25%. LAK's and HSE06's were 12% off. In amorphous InGaZnO₄, ZnGa₂O₄ and ZnAl₂O₄, seven separations of O 1s from a metal's line, less the same in that metal's own oxide, were 92% (0.23 eV) off in r²SCAN, which misses that bar, though the sources themselves scatter by 0.1 to 0.3 eV. The shifts of metal–metal bonds in GaSe and InSe had the right sign and were 33% too small, but are too few for a test. No shift at a vacancy or a hydride was checked.", "series": "XPS shifts: single H atoms in oxygen vacancies in amorphous Ga–Zn oxide (Ga:Zn = 1:5)", "cell": {"name": "cell 5, site 116", "atoms_with_no_defect": "Ga12 Zn60 O78", "side_Å": 12.34, "film's_density_g/cm³": 5.27}, "charge": "+1", "hydrogen_is": "H on metal", "metals_about_the_vacant_site_in_the_perfect_film": "GaZn3", "atoms_within_4_Å_of_the_defect_or_described_below,_by_their_numbers_in_this_cell,_xyz_in_Å": "the vacant site: -0.26 -0.34 0.01; H 149: 0.00 0.00 0.00; Zn 49: 1.20 -1.16 -0.20; Zn 68: -0.65 1.66 -0.65; Zn 21: -0.06 0.78 1.94; O 146: 0.07 2.49 0.90; O 141: 0.71 -3.01 0.32; O 126: -2.02 0.66 2.14; O 96: 1.41 -1.48 -2.13; O 108: -0.40 1.52 -2.52; O 136: 1.19 -0.54 2.72; Ga 1: -1.09 -3.26 0.10; O 122: -1.80 -2.60 -1.48; O 114: 2.99 -0.69 0.57; O 78: -2.05 -2.53 1.45; Zn 24: 0.84 0.16 -3.22; Zn 25: -3.11 -0.93 1.78; O 98: -2.56 2.18 -0.55; Zn 60: -0.49 -2.20 -2.86; Zn 57: 3.37 1.23 0.83; Zn 23: -3.61 -1.85 -1.27; Zn 28: -2.82 2.33 1.42; Zn 34: -3.86 0.81 -1.04; Zn 66: -2.02 0.65 -3.37; Ga 7: 2.89 -1.17 2.42", "atoms": [{"line": "O 1s of atom 78", "is": "the most changed O within 4 Å", "neighbours_(and_how_many_O_each_metal_has)": "Ga at 1.81 Å (4 O), Zn at 1.95 Å (4 O), Zn at 1.95 Å (4 O)", "from_the_defect_Å": 3.18, "in_the_perfect_film": "Ga at 1.82 Å (4 O), Zn at 1.99 Å (4 O), Zn at 2.07 Å (4 O), Zn at 2.10 Å (4 O)", "moved_from_there_Å": 0.11, "initial-state_shift_in_r²SCAN_eV": -0.44, "of_which_the_change_from_the_perfect_film_eV": -0.78, "shift_with_the_hole_eV": {"r²SCAN": -0.36, "LAK": -0.33, "HSE06": -0.39}}, {"line": "Zn 2p of atom 49", "is": "the nearest metal to an H on metal", "neighbours": "O at 1.97, 1.98 and 2.00 Å; H at 1.68 Å; nearest metal Ga at 3.12 Å", "from_the_defect_Å": 1.68, "in_the_perfect_film": "O at 1.90, 1.93, 2.01 and 2.03 Å; nearest metal Ga at 2.63 Å", "moved_from_there_Å": 0.35, "initial-state_shift_in_r²SCAN_eV": 0.48, "of_which_the_change_from_the_perfect_film_eV": 0.46, "shift_with_the_hole_eV": {"r²SCAN": 0.24, "LAK": 0.23, "HSE06": 0.26}}], "other_atoms_within_4_Å": {"columns": "the atom (and its neighbours), its distance from the defect in Å, its initial-state shift in r²SCAN, and the change in that from the perfect film, in eV", "rows": ["Zn 68 (3 O and 1 H, was 4 O) 1.90 0.46 0.69", "Zn 21 (4 O and 1 H, was 5 O) 2.09 0.11 0.47", "O 146 (GaZn2) 2.65 -0.09 0.30", "O 141 (GaZn2) 2.86 0.16 0.48", "O 126 (Zn4) 2.94 -0.33 0.11", "O 96 (GaZn3) 2.95 0.14 -0.05", "O 108 (Zn4) 2.97 0.12 0.09", "O 136 (GaZn2) 3.01 -0.12 0.17", "Ga 1 (4 O) 3.04 0.21 0.17", "O 122 (GaZn3) 3.11 0.39 -0.25", "O 114 (GaZn3) 3.12 0.61 0.00", "Zn 24 (4 O) 3.34 -0.02 -0.05", "Zn 25 (4 O) 3.41 -0.36 -0.20", "O 98 (Zn4) 3.41 0.24 0.17", "Zn 60 (4 O) 3.43 0.14 -0.13", "Zn 57 (4 O) 3.68 0.41 0.06", "Zn 23 (4 O) 3.89 0.17 -0.14", "Zn 28 (4 O) 3.93 -0.54 0.09", "Zn 34 (4 O) 3.93 -0.11 -0.08", "Zn 66 (4 O) 3.94 0.05 -0.10", "Ga 7 (4 O) 3.95 0.04 0.06"]}, "initial-state_shifts_in_r²SCAN_of_the_cell's_77_O": {"mean_change_from_the_perfect_film_of_the_10_within_4_Å_eV": 0.02, "greatest_eV": {"here": 0.99, "at_the_same_sites_in_the_perfect_film": 0.86}, "number_over_+0.8_eV": {"here": 3, "at_the_same_sites_in_the_perfect_film": 2}}, "rough_addition_to_the_shifts_beside_the_defect_if_it_were_alone,_with_no_background_or_free_carriers,_as_a_point_charge_in_the_film's_calculated_static_permittivity_eV": 0.24, "mean_seconds_for_one_hole_on_16_vCPUs,_with_the_last_two_starting_from_r²SCAN's_orbitals": {"the start in PBEsol": 202, "r²SCAN": 258, "LAK": 316, "HSE06": 2284}, "run_times": ["r²SCAN ground state, with core levels and field gradients, in VASP, 2 runs (150 atoms): 271 to 395 s each on 16 vCPUs (AMD EPYC).", "single points with a core hole in r²SCAN, then LAK, then HSE06, in VASP, 2 runs (150 atoms): 2,982 to 3,142 s each on 16 vCPUs (AMD EPYC, Intel Xeon).", "LAK ground state, with core levels and field gradients, in VASP (150 atoms): 482 s on 16 vCPUs (Intel Xeon).", "HSE06 ground state, with core levels and field gradients, in VASP (150 atoms): 2,430 s on 16 vCPUs (AMD EPYC)."]}